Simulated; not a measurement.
{"formula": "CuFeS2", "space_group": "I-42d", "property": "the optical frequencies, with the atoms that move in each", "method": {"name": "lattice dynamics at Γ, starting from the crystal as relaxed in rev-vdW-DF2", "program": "VASP 6.6.1", "run_in": "rev-vdW-DF2", "as_run": ["VASP calculated the vibrations at Γ from displacements in rev-vdW-DF2, for the relaxed crystal, in its magnetic order."], "in_general": "The harmonic frequencies at the zone centre of the primitive cell are calculated in the ground state's own method and magnetic order, for a metal or an insulator. They leave out the longitudinal shift, anharmonicity and the rest of the zone, so they can't show that a crystal is stable. Against 15 or more crystals' measurements, r²SCAN's and HSE06's highest frequency was typically 2 or 3% off, more if soft. Our DFT code gives the force constants, or VASP the forces on displaced atoms, from which our own scripts take them. The scripts impose the crystal's symmetry and the acoustic sum rule, and find the modes.", "caveats": ["The ground state's runs didn't search the filling of the open d or f shell, so a state of lower energy, perhaps with a gap, may have been missed."]}, "notes": ["VASP calculated the vibrations at Γ from displacements in rev-vdW-DF2, for the relaxed crystal, in its magnetic order."], "values": {"lowest_optical_vibration_at_Γ_in_cm⁻¹": 75, "highest_vibration_at_Γ_without_the_longitudinal_shift_in_cm⁻¹": 370}, "structure": {"cell": {"a": 5.227, "c": 10.305}, "sites": [["Cu", "4a", 0, 0, 0], ["Fe", "4b", 0, 0, 0.5], ["S", "8d", 0.2606, 0.25, 0.125]], "relaxed_in": "rev-vdW-DF2", "starting_structure": "a measured one from the Crystallography Open Database"}, "notes_on_the_results": {"notes": ["Optical vibrations at Γ in cm⁻¹, each with the element that has the largest share of its kinetic energy: 75 (×2, 72% Cu), 79 (56% Cu), 82 (43% Cu), 97 (×2, 53% Fe), 183 (×2, 50% Cu), 190 (45% Fe), 264 (74% S), 268 (×2, 75% S), 283 (100% S), 287 (100% S), 314 (×2, 61% S), 325 (100% S), 332 (69% S), 356 (×2, 67% S), 370 (70% S).", "Each element's frequency in cm⁻¹, if one of its atoms moved in every primitive cell, all in step, with the other atoms held, as a root mean square over sites and directions: Cu 142, Fe 220 and S 276. The root mean square of all the frequencies at Γ, with the three acoustic ones as zero, is 235 cm⁻¹."]}, "run_times": {"this_calculation": ["VASP, rev-vdW-DF2 forces in one displaced cell for Γ phonons, 7 runs (8 atoms, 600 k-points, spin-polarised): 10 to 19 min each on 16 vCPUs, summing to 1.8 h."]}}